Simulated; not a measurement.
{"formula": "CsNa2AgCl4", "space_group": "Cmcm", "property": "orbital make-up of the electronic states", "method": {"name": "r²SCAN+rVV10, with Löwdin's projections of the states", "program": "our DFT code", "known_error": "In our tests on 61 crystals, our DFT code and VASP agreed within 0.05 eV on a centre and 1 point on a share nine times in ten, but another choice of orbitals often changes a share by 10 to 60% of itself, and typically moves a centre by 0.1 eV, or by 0.3 for an early metal's d and 0.7 for a metal's p."}, "notes": ["Our DFT code projects the states on free atoms' orbitals, made orthogonal by Löwdin's method, and our own script averages over energy, so counts and shares are approximate.", "A shell's centre is the mean energy of the middle 80% of its filled states, over all its element's atoms, and its marks are the means around their 10% and 90% points. Its count includes its share of the bonds, so a formally empty shell has one too.", "Energies are from the valence-band top, and states are counted down to −12 eV, or −17 for Cs 5p and Cl 3p. A shell may have gaps between its marks, so its centre is a mean and needn't be a level. Weight in a distant band can pull a mark far out, and the centre too.", "The shares of the highest filled and the lowest empty state are means over any states that are degenerate with them. Those within 0.3 eV can differ, since a flatter band nearby can outweigh that state.", "The empty d shell of Cs isn't projected on, so the other atoms' shares take in part of that weight.", "These states are calculated without spin–orbit coupling, which would split Cs 5p.", "The remaining notes are on the crystal's structure and ground state.", "r²SCAN+rVV10 puts Cu's and Ag's filled d levels too high, so such a compound's gap is typically 1 to 2 eV too narrow, and can close."], "caution": "Some of these results are doubtful; see the notes after them.", "structure": {"cell": {"a": 4.235, "b": 14.31, "c": 14.172}, "sites": [["Cs", "4c", 0, 0.1236, 0.25], ["Na", "8f", 0, 0.3756, 0.0486], ["Ag", "4c", 0, 0.8452, 0.25], ["Cl", "4a", 0, 0, 0], ["Cl", "4c", 0, 0.4428, 0.25], ["Cl", "8f", 0, 0.2533, 0.6024]], "relaxed_in": "r²SCAN+rVV10", "starting_structure": "a calculated one from the Alexandria database"}, "values": {"filled_shells": {"Cs 5p": {"electrons_per_atom": 6.0, "centre_eV": -6.83, "lower_mark_eV": -7.1, "upper_mark_eV": -6.2}, "Ag 4d": {"electrons_per_atom": 9.9, "centre_eV": -1.75, "lower_mark_eV": -3.4, "upper_mark_eV": -0.3}, "Cl 3p": {"electrons_per_atom": 5.7, "centre_eV": -1.84, "lower_mark_eV": -3.4, "upper_mark_eV": -0.6}}, "shares_within_0.3_eV_of_the_valence_band_top_percent": {"Cl 3p": 51, "Ag 4d": 47, "the rest": 2}, "shares_within_0.3_eV_of_the_conduction_band_bottom_percent": {"Cl 3p": 9, "the rest": 91}, "shares_of_the_highest_filled_state_percent": {"Cl 3p": 58, "Ag 4d": 41, "the rest": 2}, "shares_of_the_lowest_empty_state_percent": {"Cl 3p": 6, "the rest": 94}}, "ground_state": {"method": "r²SCAN+rVV10", "program": "our DFT code", "energy_above_hull_meV_per_atom": 51, "magnetic_order": "none"}, "notes_on_the_results": {"notes": ["The highest energy at which Cs 5p holds most of the states is −6.53 eV, and the next band begins 2.75 eV above that.", "The rest of the states lies in shells that aren't named, such as most elements' outer s, or in no orbital, as between the atoms. At the conduction-band bottom it is so large that the named shells are a poor description. Most metals' empty p shells aren't projected on, so their neighbours' counts and shares take in part of that weight."]}, "run_times": {"this_property": ["Our DFT code, r²SCAN+rVV10 single point with density of states (16 atoms, 108 k-points, 784-point k-mesh for the density of states): 65 s on 16 vCPUs (Intel Xeon)."]}}